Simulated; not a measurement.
{"formula": "Li2O2", "space_group": "Immm", "property": "spin–orbit splittings at the band edges", "method": {"name": "r²SCAN with spin–orbit coupling", "program": "dft", "known_error": "In our tests on 11 semiconductors with no atom heavier than tellurium, r²SCAN's split-off energies were typically 5% under the measured ones (in Carrier and Wei, arXiv:cond-mat/0403409), while its gaps are usually too narrow, and its spin splittings have had only one test against measurement (Sakano et al., arXiv:1205.3005)."}, "notes": ["The bands, and so the gap, were made self-consistent with spin–orbit coupling, with no atom moved.", "The crystal has an inversion, which with time reversal keeps every level twofold, so no band's spins are split.", "Coordinates of k are in the reciprocal axes of the conventional cell.", "The remaining notes are on the crystal's structure and ground state.", "The gap in r²SCAN is typically 20 to 30% too narrow, by our tests."], "caution": "The crystal's structure or ground state is in some doubt; see the notes after the results.", "structure": {"cell": {"a": 3.053, "b": 4.148, "c": 5.325}, "sites": [["Li", "4i", 0, 0, 0.2821], ["O", "4g", 0, 0.3184, 0]], "relaxed_in": "r²SCAN", "starting_structure": "a guess, made by putting other elements into another crystal's structure, and relaxing or resizing it with learned potentials"}, "values": {"r²SCAN_gap_without_the_coupling_eV": 2.5, "r²SCAN_gap_with_the_coupling_eV": 2.5, "valence_top_at": "zone-boundary point k = (0, 0, 1)", "conduction_bottom_at": "near k = (0, 0.5, 0.01)", "valence_spin_splitting_meV": 0, "valence_spin_splitting_coefficient_α_eV_Å": 0, "conduction_spin_splitting_meV": 0, "conduction_spin_splitting_coefficient_α_eV_Å": 0}, "measured": ["Measured on Li2O2 (P63/mmc): optical gap 3.0 eV (powder, 295 K, UV/Vis diffuse reflectance)."], "ground_state": {"method": "r²SCAN", "program": "dft", "energy_above_hull_meV_per_atom": 51, "magnetic_order": "none"}, "notes_on_the_results": {"notes": ["Without the coupling, neither edge is a threefold level that lies clear of the other bands, so no split-off energy is given.", "The remaining notes are on the crystal's structure and ground state.", "The crystal lies 51 meV per atom above another structure of this formula, one from the Materials Project in space group P6_3/mmc."]}, "run_times": {"this_property": ["r²SCAN+SOC single point with band energies (4 atoms, 288 k-points, with a search for the band edges over many further k-points): 10 s on 4 vCPUs (AMD EPYC)."]}}